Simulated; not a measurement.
{"formula": "Ba3Ru4Ga4", "space_group": "I-43m", "property": "orbital make-up of the electronic states", "method": {"name": "r²SCAN, with Löwdin's projections of the states", "program": "our DFT code", "known_error": "In our tests on 61 crystals, our DFT code and VASP agreed within 0.05 eV on a centre and 1 point on a share nine times in ten, but another choice of orbitals often changes a share by 10 to 60% of itself, and typically moves a centre by 0.1 eV, or by 0.3 for an early metal's d and 0.7 for a metal's p."}, "notes": ["Our DFT code projects the states on free atoms' orbitals, made orthogonal by Löwdin's method, and our own script averages over energy, so counts and shares are approximate.", "A shell's centre is the mean energy of the middle 80% of its filled states, over all its element's atoms, and its marks are the means around their 10% and 90% points. Its count includes its share of the bonds, so a formally empty shell has one too.", "Energies are from the Fermi level, and states are counted down to −12 eV, or −17 for Ba 5p, Ga 4s and Ga 4p. A shell may have gaps between its marks, so its centre is a mean and needn't be a level. Weight in a distant band can pull a mark far out, and the centre too.", "Densities of states are of both spins, and are converged to about 5%, except beside narrow peaks and in dips. Those at the Fermi level are averaged over about 0.1 eV, so beside a steep edge they take in its tail.", "The rest of the states lies in shells that aren't named, such as most elements' outer s, or in no orbital, as between the atoms. Most metals' empty p shells aren't projected on, so their neighbours' counts and shares take in part of that weight.", "The empty d shell of Ba is projected on for the shares, and not for the counts.", "The d shell of Ba is wide enough to take in part of the neighbours' states, so its weight at the Fermi level can be too high.", "These states are calculated without spin–orbit coupling, which would split Ba 5p."], "structure": {"cell": {"a": 7.917}, "sites": [["Ba", "6b", 0, 0.5, 0.5], ["Ru", "8c", 0.1201, 0.1201, 0.1201], ["Ga", "8c", 0.3065, 0.3065, 0.3065]], "relaxed_in": "r²SCAN", "starting_structure": "a calculated one from the Alexandria database"}, "values": {"filled_shells": {"Ba 5p": {"electrons_per_atom": 5.9, "centre_eV": -13.34, "lower_mark_eV": -13.7, "upper_mark_eV": -12.2}, "Ru 4d": {"electrons_per_atom": 7.5, "centre_eV": -1.67, "lower_mark_eV": -3.8, "upper_mark_eV": -0.3}, "Ga 4s": {"electrons_per_atom": 1.4, "centre_eV": -6.11, "lower_mark_eV": -7.0, "upper_mark_eV": -3.0}, "Ga 4p": {"electrons_per_atom": 2.3, "centre_eV": -1.98, "lower_mark_eV": -5.9, "upper_mark_eV": -0.5}}, "states_at_the_fermi_level_per_eV_per_atom": 0.3, "mean_states_per_eV_per_atom_in_ranges_from_the_fermi_level": {"−1.5 to 0 eV": 1.21, "−0.3 to 0 eV": 0.95, "0 to 0.3 eV": 0.32, "0 to 1.5 eV": 0.55}, "shares_at_the_fermi_level_percent": {"Ru 4d": 64, "Ba 5d": 16, "Ga 4p": 15, "Ga 4s": 1, "the rest": 4}, "states_at_the_fermi_level_per_eV_per_atom_of_its_element": {"Ba 5d": 0.17, "Ru 4d": 0.53, "Ga 4s": 0.009, "Ga 4p": 0.13}}, "ground_state": {"method": "r²SCAN", "program": "our DFT code", "energy_above_hull_meV_per_atom": 75, "magnetic_order": "none"}, "notes_on_the_results": {"notes": ["Within 1.5 eV of the Fermi level the density of states, per eV and atom and averaged over about 0.1 eV, is highest (2.03) at −0.35 eV. It stays above half of that from −0.88 to −0.18 eV. Within 1.5 eV of the Fermi level it is lowest (0.24) at −1.20 eV."]}, "run_times": {"this_property": ["Our DFT code, r²SCAN single point with density of states, 2 runs (11 atoms, 7×7×7 k-mesh, 12×12×12 k-mesh for the density of states): 31 to 42 s each on 16 vCPUs (Intel Xeon).", "Of these, the runs added for the analysis of the shells (methods run: r²SCAN) used 8.3 vCPU-minutes.", "Of these, the runs added for the analysis of the Fermi level (methods run: r²SCAN) used 11 vCPU-minutes.", "A calculation may also rest on runs that weren't added for it."]}}